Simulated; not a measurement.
{"formula": "Ni9Al2As", "space_group": "P4/mmm", "property": "relaxed structure and formation energy", "method": {"name": "r²SCAN", "program": "dft", "known_error": "On magnetic metals in our tests, it missed measured formation enthalpies by 0.08 eV per atom and volumes by 2% on average. Its competing phases and elements may have used any of our builds. Put on one zero, their energies agreed within 0.13 meV per atom in nine of ten, but about one magnetic run in fifty ended in another state."}, "notes": ["A learned potential took the relaxation's first steps, and DFT finished it. No distortion of lower symmetry was looked for, except any that an order of spins or orbitals brings, so the crystal may be unstable against one.", "The hull is built from a list of measured and predicted phases of these elements, in the same method. Most of those were relaxed by a learned potential and then loosely by DFT, which in a few left the potential's cell as it was.", "In our tests the cohesive energies of 22 transition metals missed by 0.4 eV per atom on average, and a compound carries its elements' errors in proportion.", "The states at the Fermi level are averaged over about 0.1 eV.", "A label such as Ni1 counts that element's sites, in the structure's order.", "The formation energy is relative to ferromagnetic fcc Ni, fcc Al and black As (not its usual form).", "Our list of phases has no other structure of this formula, so none was compared."], "caution": "Some of these results are doubtful; see the notes after them.", "values": {"formation_energy_eV_per_atom": -0.34, "energy_above_hull_meV_per_atom": 17, "cohesive_energy_eV_per_atom": 4.67, "band_gap_eV": 0.0, "states_at_fermi_level_per_eV_per_atom": 0.48, "unenhanced_sommerfeld_coefficient_mJ_per_K2_per_mol_of_atoms": 1.14, "density_g_per_cm3": 8.26, "volume_Å3_per_atom": 11.01, "magnetic_order": "antiferromagnetic", "kind_of_order_is_decided_in_this_method": false, "net_moment_μB_per_formula_unit": 0.0, "dimensions_of_bonding": 3, "is_polar": false, "nearest_neighbours_Å": {"Ni–Al": 2.48, "Ni–As": 2.49, "Ni–Ni": 2.49}, "neighbours": {"Ni1": "4 As at 2.49 Å and 8 Ni at 2.51 Å", "Ni2": "4 Al at 2.48 Å and 8 Ni (4 at 2.49 and 4 at 2.50 Å) [cuboctahedron]", "Ni3": "8 Ni (4 at 2.49 and 4 at 2.50 Å) and 4 Al at 2.49 Å [cuboctahedron]", "Ni4": "8 Ni (6 at 2.49 and 2 at 2.51 Å), 2 As at 2.51 Å and 2 Al at 2.52 Å", "Al": "12 Ni (4 at 2.48, 4 at 2.49 and 4 at 2.52 Å) [cuboctahedron]", "As": "12 Ni (4 at 2.49 and 8 at 2.51 Å) [AsNi₁₂ cuboctahedron]"}, "shortest_distances_of_other_pairs_Å": {"Al–Al": 3.48}, "lowest_mixture_of_other_formulas": [{"formula": "Ni5AlAs", "space_group": "P4/mmm", "share_of_atoms": 0.583, "formation_energy_eV_per_atom": -0.369, "structure_is_by_analogy": true}, {"formula": "Ni3Al", "space_group": "Pm-3m", "share_of_atoms": 0.333, "formation_energy_eV_per_atom": -0.424, "structure_is_from": "the Materials Project"}, {"formula": "Ni", "share_of_atoms": 0.083}], "energy_above_that_mixture_meV_per_atom": 17}, "structure": {"cell": {"a": 3.523, "c": 10.645}, "sites": [["Ni", "1a", 0, 0, 0], ["Ni", "2e", 0, 0.5, 0.5], ["Ni", "2g", 0, 0, 0.333], ["Ni", "4i", 0, 0.5, 0.1676], ["Al", "2h", 0.5, 0.5, 0.3363], ["As", "1c", 0.5, 0.5, 0]], "relaxed_in": "r²SCAN", "before_relaxation": {"source": "a calculated one from the Alexandria database", "space_group": "P4/mmm", "cell": {"a": 3.563, "c": 10.763}, "sites": [["Ni", "1a", 0, 0, 0], ["Ni", "2e", 0, 0.5, 0.5], ["Ni", "2g", 0, 0, 0.3326], ["Ni", "4i", 0, 0.5, 0.1673], ["Al", "2h", 0.5, 0.5, 0.3368], ["As", "1c", 0.5, 0.5, 0]]}}, "notes_on_the_results": {"notes": ["Through its 4 As, Ni1 shares edges with 12 Ni, and corners with 20 Ni (Ni–As–Ni 120 to 180°). Through its 2 As, Ni4 shares edges with 3 Ni, and corners with 16 Ni (Ni–As–Ni 60 to 180°). That count leaves out Al.", "The relaxed crystal is itself among the listed phases, one from Alexandria.", "The magnetic order is undecided, since the lowest states are too close to rank with confidence. DFT often gives a metal weak moments that the real one lacks, so this one's may not be real."]}, "run_times": {"relaxation_and_ground_state": ["The learned potential PET-OMat, first guess at the structure, which DFT may not use (12 atoms): 10 s on 4 vCPUs (AMD EPYC).", "r²SCAN single point, 10 runs (12 atoms): from 10 s (324 k-points, light settings) to 30 s (324 k-points, spin-polarised, light settings) on 4 vCPUs (AMD EPYC), summing to 3.4 min.", "r²SCAN single point, 13 runs (spin-polarised): from 17 s (24 atoms, 162 k-points, light settings) to 59 s (24 atoms, 200 k-points, light settings) on 16 vCPUs (AMD EPYC), summing to 7.2 min.", "r²SCAN relaxation (12 atoms, 288 k-points, spin-polarised, 6 steps): 15 s on 16 vCPUs (AMD EPYC).", "r²SCAN single point, 2 runs (12 atoms, 324 k-points, spin-polarised, light settings): 3.2 to 4.4 min each on 4 vCPUs (AMD EPYC).", "r²SCAN single point, 4 runs (24 atoms, spin-polarised, light settings): from 2.5 min (192 k-points) to 3.6 min (200 k-points) on 16 vCPUs (AMD EPYC), summing to 12 min.", "r²SCAN single point with band energies (24 atoms, 392 k-points, bands at 100 k-points, spin-polarised): 72 s on 16 vCPUs (AMD EPYC).", "Together these used 6.2 vCPU-hours."]}}